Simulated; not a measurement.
{"formula": "ScPd5P", "space_group": "P4/mmm", "property": "relaxed structure and formation energy", "method": {"name": "r²SCAN", "program": "dft", "known_error": "On alloys and other crystals with few anions or none in our tests, it missed measured formation enthalpies by 0.05 eV per atom and volumes by 1.5% on average. Its competing phases and elements may have used one too. Put on one zero, their energies agreed within 0.13 meV per atom in nine of ten, but about one magnetic run in fifty ended in another state."}, "notes": ["A learned potential took the relaxation's first steps, and DFT finished it. No distortion of lower symmetry was looked for, except any that an order of spins or orbitals brings, so the crystal may be unstable against one.", "The hull is built from a list of measured and predicted phases of these elements, in the same method. Most of those were relaxed by a learned potential and then loosely by DFT, which in a few left the potential's cell as it was.", "In our tests the cohesive energies of 22 transition metals missed by 0.4 eV per atom on average, and a compound carries its elements' errors in proportion.", "The states at the Fermi level are averaged over about 0.1 eV.", "A label such as Pd1 counts that element's sites, in the structure's order.", "Our list of phases has no other structure of this formula, so none was compared."], "structure": {"cell": {"a": 3.949, "c": 6.888}, "sites": [["Sc", "1a", 0, 0, 0], ["Pd", "1c", 0.5, 0.5, 0], ["Pd", "4i", 0, 0.5, 0.2944], ["P", "1d", 0.5, 0.5, 0.5]], "relaxed_in": "r²SCAN", "before_relaxation": {"source": "a calculated one from the Alexandria database", "space_group": "P4/mmm", "cell": {"a": 3.981, "c": 6.933}, "sites": [["Sc", "1a", 0, 0, 0], ["Pd", "1c", 0.5, 0.5, 0], ["Pd", "4i", 0, 0.5, 0.2944], ["P", "1d", 0.5, 0.5, 0.5]]}}, "values": {"formation_energy_eV_per_atom": -0.804, "energy_above_hull_meV_per_atom": 0, "cohesive_energy_eV_per_atom": 4.79, "band_gap_eV": 0.0, "states_at_fermi_level_per_eV_per_atom": 0.25, "unenhanced_sommerfeld_coefficient_mJ_per_K2_per_mol_of_atoms": 0.58, "density_g_per_cm3": 9.4, "volume_Å3_per_atom": 15.35, "magnetic_order": "none", "dimensions_of_bonding": 3, "is_polar": false, "nearest_neighbours_Å": {"Pd–P": 2.43, "Sc–Pd": 2.79}, "neighbours": {"Sc": "12 Pd (4 at 2.79 and 8 at 2.83 Å) [cuboctahedron]", "Pd1": "4 Sc at 2.79 Å and 8 Pd at 2.83 Å [cuboctahedron]", "Pd2": "2 P at 2.43 Å (109° apart), 7 Pd (4 at 2.79 and 3 at 2.83 Å) and 2 Sc at 2.83 Å", "P": "8 Pd at 2.43 Å [PPd₈ cube]"}, "shortest_distances_of_other_pairs_Å": {"Sc–Sc": 3.95}, "lowest_mixture_of_other_formulas": [{"formula": "Pd3P", "space_group": "Pnma", "share_of_atoms": 0.457, "formation_energy_eV_per_atom": -0.509, "structure_is_from": "the Materials Project"}, {"formula": "ScPd3", "space_group": "Pm-3m", "share_of_atoms": 0.457, "formation_energy_eV_per_atom": -0.867, "structure_is_from": "the Materials Project"}, {"formula": "ScPdP", "space_group": "Pnma", "share_of_atoms": 0.086, "formation_energy_eV_per_atom": -1.335, "structure_is_by_analogy": true}], "energy_above_that_mixture_meV_per_atom": -60}, "notes_on_the_results": {"notes": ["The formation energy is relative to hcp Sc (ferromagnetic in r²SCAN, unlike the real metal; the moments lower it by about 40 meV per atom), fcc Pd (ferromagnetic in r²SCAN, unlike the real metal; the moments lower it by about 10 meV per atom) and black P (measured enthalpies usually start from red P or else from white P, which lies higher).", "The relaxed crystal is itself among the listed phases, one from Alexandria.", "No lower state came from starting with parallel spins.", "Its electrons could fill whole bands, but these overlap the next by at least 1.80 eV."]}, "run_times": {"relaxation_and_ground_state": ["The learned potential PET-MAD, first guess at the structure, which DFT may not use (7 atoms): 14 s on 4 vCPUs (Intel Xeon).", "r²SCAN single point, 5 runs (7 atoms): from 7 s (294 k-points, light settings) to 11 s (810 k-points) on 4 vCPUs (AMD EPYC), summing to 49 s.", "r²SCAN relaxation (7 atoms, 384 k-points, 6 steps): 20 s on 4 vCPUs (AMD EPYC).", "r²SCAN single point with band energies (7 atoms, 392 k-points, bands at 205 k-points): 16 s on 4 vCPUs (AMD EPYC).", "Together these used 6.6 vCPU-minutes."]}}